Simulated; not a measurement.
{"formula": "Ti2Pd3Cu4", "space_group": "C2/m", "property": "plasma frequency and Fermi velocity", "method": {"name": "r²SCAN", "program": "The DFT code and BoltzTraP2 26.3.1", "known_error": "In our tests on 28 metals, its plasma frequencies missed the measured ones by 13% in the median and were mostly too high, most of all in the magnets Fe and FeSn, at 1.7 and 2.6 times the measured."}, "notes": ["BoltzTraP2 interpolated the bands from 1320 irreducible k-points. The sums over the Fermi surface are at 300 K, without spin–orbit coupling. The plasma frequency is Drude's, unscreened. All electrons are taken to have one mean free path λ, which isn't calculated. Correlations that make electrons heavier are left out."], "values": {"plasma_frequency_eV": 3.49, "rms_fermi_velocity_1e5_m_per_s": 4.29, "resistivity_times_mean_free_path_1e-16_ohm_m2": 19.1, "lowest_plasma_frequency_eV": 2.98, "highest_plasma_frequency_eV": 4.03, "resistivity_times_mean_free_path_along_best_axis_1e-16_ohm_m2": 15.0, "resistivity_times_mean_free_path_along_worst_axis_1e-16_ohm_m2": 26.8}, "structure": {"cell": {"a": 8.702, "b": 3.696, "c": 8.151, "beta": 111.77}, "sites": [["Ti", "4i", 0.3326, 0, 0.7728], ["Pd", "2a", 0, 0, 0], ["Pd", "4i", 0.3304, 0, 0.4336], ["Cu", "4i", 0.0063, 0, 0.6738], ["Cu", "4i", 0.3327, 0, 0.1063]], "relaxed_in": "r²SCAN", "starting_structure": "a calculated one from the Alexandria database"}, "ground_state": {"method": "r²SCAN", "program": "dft", "energy_above_hull_meV_per_atom": 40, "magnetic_order": "none"}, "notes_on_the_results": {"notes": ["The plasma frequency is 4.03 eV along b, 3.36 at 11° from the normal to the bc plane and 2.98 at 11° from c, with a root mean square of 3.49. On their own k-mesh, these sums have 0.34 states per eV and atom at the Fermi level.", "The resistivity times λ is 15.0 × 10⁻¹⁶ Ω m² along b, 18.8 at 5° from the normal to the bc plane and 26.8 at 5° from c, with a harmonic mean of 19.1."]}, "run_times": {"this_property": ["r²SCAN single point with band energies, 6 runs (9 atoms, 450 k-points): from 10 s (bands at 320 k-points) to 22 s (bands at 466 k-points) on 16 vCPUs (AMD EPYC), summing to 98 s.", "BoltzTraP2, band interpolation and Boltzmann transport, 3 runs (9 atoms, 5 bands): from 4 s (184 irreducible k-points) to 9 s (1,320 irreducible k-points) on 4 vCPUs (AMD EPYC), summing to 18 s.", "Together these used 27 vCPU-minutes."]}}